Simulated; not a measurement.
{"formula": "Cu3TaNbO8", "space_group": "P1", "property": "orbital make-up of the electronic states", "method": {"name": "r²SCAN+U (U = 3 eV on Cu), with Löwdin's projections of the states", "program": "our DFT code", "known_error": "In our tests on eleven compounds of Cr to Ni, VASP's U, which acts on other orbitals than our DFT code's, gave the d states 1 to 9 points more of the valence edge, in one made the lowest empty state another band's, and moved the d states' centre up by up to 0.4 eV and the anion's p down by up to 0.6 in the five where those were compared, while another choice of orbitals often changes a share by 10 to 60% of itself."}, "notes": ["Our DFT code projects the states on free atoms' orbitals, made orthogonal by Löwdin's method, and our own script averages over energy, so counts and shares are approximate.", "A shell's centre is the mean energy of the middle 80% of its filled states, over all its element's atoms, and its marks are the means around their 10% and 90% points. Its count includes its share of the bonds, so a formally empty shell has one too.", "What a shell has below the lowest energy that is counted, as in the 2s bands of N, O and F, is left out, so its count can be short.", "Energies are from the valence-band top, and states are counted down to −12 eV. A shell may have gaps between its marks, so its centre is a mean and needn't be a level. Weight in a distant band can pull a mark far out, and the centre too.", "The U lowers the filled states of the shell that it acts on and raises the empty ones, so these figures depend on its size.", "The shares of the highest filled and the lowest empty state are means over any states that are degenerate with them. Those within 0.3 eV can differ, since a flatter band nearby can outweigh that state.", "The rest of the states lies in shells that aren't named, such as most elements' outer s, or in no orbital, as between the atoms. Most metals' empty p shells aren't projected on, so their neighbours' counts and shares take in part of that weight.", "These states are calculated without spin–orbit coupling, which would split Ta 5d.", "The remaining notes are on the crystal's structure and ground state.", "In our tests on ten oxides and oxychlorides of divalent Cu, the gap in r²SCAN with a U missed measured ones by 0.4 eV on average, and was from 1.0 too narrow to 0.4 too wide.", "r²SCAN+U can choose the wrong magnetic order, or give one to a crystal that really has none."], "caution": "The crystal's structure or ground state is in some doubt; see the notes after the results.", "structure": {"cell": {"a": 5.195, "b": 5.472, "c": 6.019, "alpha": 73.27, "beta": 83.02, "gamma": 66.13}, "sites": [["Cu", "1a", 0, 0, 0], ["Cu", "1a", 0.0803, 0.8533, 0.5279], ["Cu", "1a", 0.5393, 0.9269, 0.7649], ["Ta", "1a", 0.317, 0.3888, 0.1139], ["Nb", "1a", 0.7619, 0.4645, 0.4178], ["O", "1a", 0.1785, 0.1872, 0.3966], ["O", "1a", 0.2762, 0.1834, 0.9326], ["O", "1a", 0.301, 0.7233, 0.8651], ["O", "1a", 0.3687, 0.6122, 0.3603], ["O", "1a", 0.7111, 0.2358, 0.1673], ["O", "1a", 0.7798, 0.1282, 0.664], ["O", "1a", 0.8039, 0.6698, 0.5963], ["O", "1a", 0.9029, 0.6618, 0.1338]], "relaxed_in": "r²SCAN+U (U = 3 eV on Cu)", "starting_structure": "a calculated one from the Materials Project"}, "values": {"filled_shells": {"Cu 3d": {"electrons_per_atom": 9.2, "centre_eV": -3.32, "lower_mark_eV": -5.6, "upper_mark_eV": -1.3}, "Ta 5d": {"electrons_per_atom": 2.3, "centre_eV": -3.99, "lower_mark_eV": -5.8, "upper_mark_eV": -1.6}, "Nb 4d": {"electrons_per_atom": 2.5, "centre_eV": -4.02, "lower_mark_eV": -5.9, "upper_mark_eV": -1.6}, "O 2p": {"electrons_per_atom": 5.0, "centre_eV": -2.88, "lower_mark_eV": -5.5, "upper_mark_eV": -0.7}}, "shares_within_0.3_eV_of_the_valence_band_top_percent": {"O 2p": 72, "Cu 3d": 21, "Nb 4d": 2, "Ta 5d": 2, "the rest": 3}, "shares_within_0.3_eV_of_the_conduction_band_bottom_percent": {"Cu 3d": 64, "O 2p": 20, "Nb 4d": 6, "Ta 5d": 4, "the rest": 6}, "shares_of_the_highest_filled_state_percent": {"O 2p": 74, "Cu 3d": 20, "Nb 4d": 2, "Ta 5d": 2, "the rest": 3}, "shares_of_the_lowest_empty_state_percent": {"Cu 3d": 67, "O 2p": 16, "Nb 4d": 7, "Ta 5d": 5, "the rest": 6}}, "ground_state": {"method": "r²SCAN+U", "program": "our DFT code", "energy_above_hull_meV_per_atom": 20, "magnetic_order": "antiferromagnetic"}, "notes_on_the_results": {"notes": ["The remaining notes are on the crystal's structure and ground state.", "The electrons with a U may settle in several states, and this is the lowest that a search found in this cell."]}, "run_times": {"this_property": ["Our DFT code, r²SCAN+U single point with density of states (26 atoms, 75 k-points, 700-point k-mesh for the density of states, spin-polarised): 8.8 min on 16 vCPUs (AMD EPYC)."]}}